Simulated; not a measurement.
{"property": "XPS core-level shifts at a defect", "host": "wurtzite ZnO", "formula": "ZnO", "space_group": "P6_3mc", "defect": "S on a site of O next to a vacancy of O", "symbol": "S_O–v_O(0)", "charge": 0, "series": ["Core-level shifts of S in wurtzite ZnO", "Core-level shifts of the host's atoms around a guest on a site of O next to a vacancy of O in wurtzite ZnO"], "method": "Every value is calculated by DFT, and not measured, in the plane-wave PAW program VASP 6.6.1. The cell has 140 sites, on a lattice from r²SCAN in our DFT code, with one mean-value k-point, a cutoff of 410 eV, a finer grid for the density than usual and the PAW files O, S_GW and Zn. The start is the lowest state of this charge in an earlier search of many sites, shapes and spins, in r²SCAN and HSE06. Its relaxation is in the meta-GGA r²SCAN, as a closed shell. That state's bonds, charges and core levels are used to choose at most three atoms, within 5.5 Å of the defect. On that structure, r²SCAN, the screened hybrid HSE06 and the GGA PBEsol give each one's binding energy as the difference of two total energies (ΔSCF), without and with a whole core hole. Its electron leaves the cell, the valence electrons relax, and the atoms and the other core electrons are held. The hole has no spin, and there is no spin–orbit coupling. Such an energy holds a constant of the PAW file, so only its shift is given, from a reference in the same supercell. Our own code aligns each cell with the perfect one by its far atoms' core levels, and takes out the potential of a charged defect's images, as Kumagai and Oba's point charges (Phys. Rev. B 89, 195205) in the crystal's calculated static permittivity. Bader charges are from critic2, with the smooth valence density summed in the whole density's basins, so they can differ from all-electron ones. The warm-ups start from neutral atoms' density, which in a charged cell draws a harmless warning from VASP's mixer (BRMIX).", "definitions": "A positive shift is to a higher binding energy. It's that between two peaks of one sample, with one Fermi level, in the limit of few defects. A defect that moves the Fermi level also moves all the peaks together, which isn't counted. A charged defect's own potential is counted, with no screening by free carriers or by a nearby defect of the other sign. The initial-state part is from the Kohn–Sham core level in the ground state, and the screening part is the rest, which is negative where the electrons screen the hole better than at the reference. The final state is the one that an SCF with a closed shell reached, and there are no satellites, widths or intensities. Few atoms lie beside a dilute defect, so a shift doesn't show that its peak could be seen. A small v is a vacancy.", "lab_check": "This method missed its lab check, whose mark was a mean miss of 25%. On 36 shifts of a host's atom with one or two known bonds changed, r²SCAN's mean miss was 0.63 eV, or 56% of the measured shifts' mean size (59% in HSE06 and 52% in PBEsol). Of the 34 that were measured at 0.3 eV or more, it gave 33 the right sign and 1 almost no shift, but it gave the smaller shift of Si–H in silicon the wrong sign. All are lines of O, C, Si, Ge or As, so no metal's line was checked, and none was measured at a lone defect in a bulk crystal. They are of the same bond at a surface, at an interface or in a film, where its strain, screening and charge differ. Our shift was too large in 13 of the 14 where our defect was charged (mostly O–H), and too small in 15 of the 22 where it was neutral. On 6 shifts between two forms of a guest, mostly in heavily doped or implanted samples, r²SCAN's mean miss was 2.55 eV (89%), with every sign right. Most of that miss is from two shifts in SiO₂ between forms of opposite charge, which it made about 2.5 times too large.", "known_error": "In our tests in r²SCAN, a cell about twice as large moved 35 shifts at 16 charged defects by a mean 0.02 eV (1.5% of their mean size) and at most 0.08, and 12 shifts at 6 neutral ones by a mean 0.04 eV (6%) and at most 0.15, at a deep defect in silicon. A cutoff of 600 eV with harder PAW files for the light elements moved 20 shifts by a mean 0.01 eV (0.7%). Like atoms' core levels in the perfect cells differ by up to 0.04 eV, and mostly by under 0.01, so a shift of under 0.1 eV means little. Searching 61 defects again, with three times the random moves, found a lower state at 7 of their 183 stable charges (4%).", "notes": ["In our tests on a few gas molecules, the frozen core of this PAW file for S made S 2p shifts about 6% larger than all-electron ΔSCF's in PySCF."], "lines": [{"line": "S 2p", "atom": "S1", "which": "the defect's own S", "neighbours_in_r²SCAN": "4 Zn at 2.24 to 2.27 Å", "Bader_charge_in_r²SCAN_e": -0.97, "against": "the line of S_O(0) in the same crystal", "shift_eV": {"r²SCAN": -0.01, "HSE06": -0.02, "PBEsol": 0.0}, "agreement_between_methods": "The three methods agree that it's within 0.1 eV of zero. They span 0.02 eV.", "parts_in_r²SCAN_eV": {"initial_state": 0.08, "screening": -0.09}, "alignment_and_images_included_in_r²SCAN_eV": -0.03, "reference_sites_in_r²SCAN": [{"neighbours": "4 Zn at 2.24 to 2.25 Å", "Bader_charge_e": -0.98}]}, {"line": "Zn 2p", "atom": "Zn2", "which": "the Zn whose bonds the defect changes most, or one of several such, which is on or near a site of its own, 1.6 Å from the nearest part of the defect", "neighbours_in_r²SCAN": "2 O at 2.00 Å, 1 S at 2.27 Å and 2 Zn at 2.63 to 2.64 Å", "Bader_charge_in_r²SCAN_e": 0.79, "against": "the line of Zn in the perfect crystal", "shift_eV": {"r²SCAN": 0.55, "HSE06": 0.52, "PBEsol": 0.55}, "agreement_between_methods": "The three methods agree on the sign. They span 0.03 eV, or 6% of their mean size.", "parts_in_r²SCAN_eV": {"initial_state": 1.5, "screening": -0.95}, "alignment_and_images_included_in_r²SCAN_eV": 0.05, "reference_sites_in_r²SCAN": [{"neighbours": "4 O at 1.97 to 1.98 Å", "Bader_charge_e": 1.27}]}, {"line": "O 1s", "atom": "O17", "which": "of the O at and around the defect, the one with the largest initial-state shift, which is on or near a site of its own, 3.3 Å from the nearest part of the defect", "neighbours_in_r²SCAN": "4 Zn at 1.96 to 1.97 Å", "Bader_charge_in_r²SCAN_e": -1.27, "against": "the line of O in the perfect crystal", "shift_eV": {"r²SCAN": -0.05, "HSE06": -0.07, "PBEsol": -0.04}, "agreement_between_methods": "The three methods agree that it's within 0.1 eV of zero. They span 0.03 eV.", "parts_in_r²SCAN_eV": {"initial_state": -0.06, "screening": 0.01}, "alignment_and_images_included_in_r²SCAN_eV": 0.05, "reference_sites_in_r²SCAN": [{"neighbours": "4 Zn at 1.97 to 1.98 Å", "Bader_charge_e": -1.27}]}], "structure_in_r²SCAN": {"shape": "One S lies on a 4-fold site of O, with 4 Zn at 2.24 to 2.27 Å. A 4-fold site of O is empty, 3.12 Å from the S. Of the host's other atoms, these have drawn together: Zn–Zn from 3.21 to 2.64 Å and Zn–Zn from 3.21 to 2.63 Å.", "largest_force_eV_per_Å": 0.03, "triplet_above_the_closed_shell_at_this_structure_and_k_point_eV": 2.03, "nearest_and_most_shifted_atoms": {"columns": "atom, x, y and z (Å from the defect's middle), Bader charge (e), and initial-state shift (eV; O 1s, S 2p and Zn 2p) from its own site in the perfect crystal, or for one of the defect's own atoms from its reference", "rows": ["S1 0.773 -0.446 -1.283 -0.97 +0.08", "Zn2 -1.000 0.581 -0.296 +0.79 +1.50", "Zn3 -2.218 -0.349 1.844 +0.93 +1.03", "Zn4 -0.810 2.102 1.853 +0.93 +1.03", "Zn5 0.771 -0.444 1.832 +1.09 +0.93", "Zn6 2.664 0.558 -0.612 +1.19 +0.49", "Zn7 0.844 -2.586 -0.608 +1.19 +0.49", "Zn8 0.833 -0.480 -3.546 +1.20 +0.47", "O9 0.832 -0.478 3.821 -1.27 +0.06", "O10 -2.366 -0.482 3.828 -1.27 +0.03", "O11 -2.353 -2.271 1.293 -1.27 +0.02", "O12 0.787 3.180 1.298 -1.27 +0.02", "O13 -0.774 2.292 3.833 -1.27 +0.03", "O14 -2.420 -0.442 -1.270 -1.26 -0.05", "O15 -0.833 2.322 -1.269 -1.26 -0.04", "O16 -3.975 0.440 1.290 -1.27 -0.05", "O17 -0.813 0.468 -4.023 -1.27 -0.06"]}, "references": {"S_O(0)": "One S lies on a 4-fold site of O, with 4 Zn at 2.24 to 2.25 Å."}, "primitive_cell_Å": ["3.2354 0.0000 0.0000", "-1.6177 2.8020 0.0000", "0.0000 0.0000 5.2115"], "supercell_matrix": [[2, 4, -1], [1, -3, -1], [-4, -3, -1]], "nearest_image_Å": 12.4}, "run_times": ["r²SCAN relaxation in VASP, with core levels and a triplet's single point, 2 runs (139 to 140 atoms): 583 to 771 s each on 16 vCPUs (AMD EPYC).", "r²SCAN relaxation of the perfect cell in VASP, with core levels (140 atoms): 606 s on 16 vCPUs (AMD EPYC).", "r²SCAN single point in VASP, and its Bader charges in critic2, 3 runs (139 to 140 atoms): 498 to 575 s each on 16 vCPUs (AMD EPYC).", "r²SCAN single points without a core hole and with each, in VASP, from a semilocal warm-up, 4 runs (139 to 140 atoms): 648 to 1,183 s each on 16 vCPUs (AMD EPYC, Intel Xeon).", "HSE06 single point without a core hole, in VASP, from a semilocal warm-up, 3 runs (139 to 140 atoms): 999 to 1,692 s each on 16 vCPUs (AMD EPYC, Intel Xeon).", "HSE06 single point with a core hole, in VASP, from a semilocal warm-up, 6 runs (139 to 140 atoms): 1,057 to 1,996 s each on 16 vCPUs (AMD EPYC, Intel Xeon).", "PBEsol single points without a core hole and with each, in VASP, from a semilocal warm-up, 4 runs (139 to 140 atoms): 512 to 923 s each on 16 vCPUs (AMD EPYC).", "PBEsol single point without a core hole, in VASP, from a semilocal warm-up (140 atoms): 241 s on 16 vCPUs (AMD EPYC)."]}